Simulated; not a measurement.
{"material": "amorphous SiO₂/largely crystalline HfO₂ with an oxide layer of 75% Mo and 25% Dy", "family": "dipole layers between amorphous silica and largely crystalline hafnia", "design": {"dopant": "Mo", "codopant": "Dy", "share": 25}, "added_cations_1e14_per_cm2": {"Dy": 1.81, "Mo": 5.44}, "method": "Learned potentials made this structure. NEP89 quenched the two films, and PET-MAD relaxed them, and then, with every mass set to 25 u, melted the middle of the stack at 5000 K, held it at 3200 K for 4.5 ps, cooled it to 1400 K in 9 ps and then to 100 K, and relaxed it. r²SCAN in our DFT code at 500 eV (PAW, Γ point, dipole correction) then relaxed it for up to 12 steps, towards 0.12 eV/Å. Atoms tagged 0 stayed where the potentials put them, and those tagged 2 moved as one body. The undoped stacks' and crystalline oxides' values were calculated beforehand in our DFT code, with the same PAW files. A threshold shift is the vacuum step of a blank, which is the same stack with a layer of HfO₂, less this stack's. The learned potential is poor for open 4f shells, so it melted Y in place of Dy, and only the DFT relaxation tells the two apart. There Dy is trivalent, with its 4f electrons held in the core, so their levels are left out of the gap.", "check_against_measurements": "This method missed its check: for six elements, differences between mean shifts were 0.32 V off, where 0.25 was allowed and predicting no change gives 0.44. That supports a large change's direction, and not its size. The other quantities are unchecked. Measured with Dy alone, in other stacks: about −0.25 V from a 1 nm cap, of which an unknown share reached the interface (Van Elshocht et al., Journal of Vacuum Science and Technology B 27, 209, 2009). No measured shift was compared for Mo.", "limits": "There is no silicon channel, gate metal or fixed charge, and the layer was put at the interface by hand. The potentials have no explicit long-range electrostatics. PET-MAD's energies favour large dipoles more than r²SCAN's do, so it probably exaggerates differences between layers. The slab's free faces can set its gap. The melt's height is fixed by an assumed volume for each oxide, which the added thickness mostly repeats.", "note": "This is one small glass. Its step scatters from glass to glass by 0.6 to 1.2 V, depending on the layer, so only the mean of many is a prediction. A state's shares are as our DFT code divides it among the atoms, and another division would give other shares.", "caution": "Some of these results are doubtful; see the notes after them.", "zero_of_the_shifts": "The blank only adds HfO₂ to HfO₂, which should shift nothing, yet its vacuum step lies 0.26 ± 0.05 V from that of the stack with no layer, for an unknown cause. So the zero of these shifts is unsure by about that much, and those from the blank were mostly more negative than the measured ones. This layer's mean shift is negative from the blank and positive from the stack with no layer, so the calculation doesn't show which way it moves a threshold.", "threshold_shift_of_all_cells_V": {"mean": -0.153, "standard_error": 0.077, "cells": 123, "mean_from_the_stack_with_no_layer": 0.105}, "r2SCAN": {"vacuum_step_hafnia_less_silica_eV": -0.973, "slab_gap_eV": 2.022, "highest_filled_state_shares": {"O": 0.95, "Si": 0.0, "Hf": 0.05, "Mo": 0.0, "Dy": 0.0}, "lowest_empty_state_shares": {"O": 0.39, "Si": 0.02, "Hf": 0.0, "Mo": 0.58, "Dy": 0.0}, "threshold_shift_V": -0.729, "largest_force_left_eV_per_angstrom": 0.119, "dopants": {"Dy": {"effective_coordination_number": 6.75, "oxygen_bond_angstrom": 2.341, "share_of_its_oxygens_on_Si": 0.07, "share_of_its_oxygens_on_Hf": 0.5}, "Mo": {"effective_coordination_number": 4.06, "oxygen_bond_angstrom": 1.797, "share_of_its_oxygens_on_Si": 0.28, "share_of_its_oxygens_on_Hf": 0.24}}, "Si_O_Si_bridges": 44, "oxygens_on_one_Si": 8, "O_O_bonds": 0}, "structure_from_the_learned_potentials": {"cell_angstrom": [10.5, 10.5, 30.0], "elements": "O O O O O Si Si Si Si O Si Si O O O O O O O O Si Si O O Si Si O O O O Si O O Si Si O O Si O O Si Si Si Si O Si O O O O O O Si Si O O O Si O O O O O Si O O O O O Si O O Hf O Hf Hf Hf Hf O O O O O O O O O O O Hf O O O O O O O O O O O O O O Hf Hf Hf O O O O O Hf Hf Hf O O O O O Hf Hf Hf Hf Hf Hf O Hf O Hf Hf O O O O O Hf Hf O O Hf O O O Mo Dy O O Mo O Mo O O O O O Dy O O O O O O O O Mo O Mo O O Mo O O", "tags": "01101001111001001110010101100011110000111111101110000111000000000011100122111121112121122122212112121221121221212121121212212222112211112122211211111111111111111111111111111", "positions_angstrom": [[1.5, 6.109, 8.451], [9.302, 0.617, 9.624], [0.196, 2.306, 11.245], [9.453, 1.032, 5.124], [8.308, 5.863, 16.574], [4.208, 8.184, 6.129], [9.647, 2.476, 5.919], [7.994, 6.255, 15.038], [3.447, 9.155, 11.873], [4.458, 10.097, 11.066], [8.786, 4.202, 9.008], [3.072, 6.487, 8.318], [7.533, 4.379, 7.82], [7.952, 3.434, 10.168], [8.498, 3.562, 5.506], [2.8, 2.696, 7.443], [1.93, 1.616, 9.528], [10.366, 3.592, 9.063], [3.507, 6.3, 9.892], [9.347, 2.106, 7.482], [7.524, 4.675, 6.234], [6.201, 4.406, 13.438], [7.769, 8.031, 7.563], [1.018, 1.64, 15.995], [6.704, 9.218, 7.593], [10.492, 6.705, 8.771], [3.032, 3.503, 16.497], [3.265, 4.152, 5.359], [8.193, 6.123, 5.85], [9.105, 8.671, 5.323], [1.028, 2.915, 10.001], [9.63, 10.254, 17.284], [10.489, 10.314, 11.917], [7.222, 2.389, 11.19], [9.963, 10.041, 5.636], [0.976, 9.902, 5.116], [5.645, 8.907, 6.408], [2.952, 1.328, 8.308], [6.243, 1.366, 10.375], [1.359, 8.918, 15.103], [4.287, 6.377, 13.164], [0.914, 7.792, 11.121], [9.723, 1.006, 11.167], [2.548, 5.448, 10.926], [7.537, 4.9, 14.247], [2.338, 2.895, 5.887], [8.338, 1.439, 11.899], [2.177, 3.971, 10.422], [5.116, 3.909, 14.534], [3.351, 7.867, 7.482], [0.69, 3.065, 5.754], [9.98, 10.101, 7.258], [4.397, 5.188, 5.997], [5.339, 0.145, 9.802], [6.011, 9.336, 9.092], [3.216, 5.453, 12.374], [5.934, 4.643, 5.794], [2.359, 10.478, 5.731], [3.961, 5.355, 7.565], [3.424, 9.337, 5.309], [2.252, 0.192, 7.363], [2.692, 1.472, 5.136], [4.458, 0.77, 8.572], [8.807, 7.499, 6.456], [10.143, 7.243, 7.319], [4.354, 6.725, 5.382], [10.477, 7.978, 9.824], [9.264, 5.748, 9.241], [6.485, 3.232, 12.352], [9.003, 0.622, 8.039], [7.481, 0.161, 7.61], [4.125, 7.949, 12.693], [3.946, 5.033, 24.455], [5.096, 3.282, 24.88], [8.298, 8.476, 20.784], [5.589, 3.332, 19.566], [0.306, 6.668, 19.508], [0.234, 10.113, 19.292], [10.346, 3.292, 24.884], [1.53, 10.349, 20.938], [4.241, 8.502, 19.012], [9.395, 3.289, 21.081], [2.654, 3.29, 24.831], [1.591, 3.217, 21.251], [5.416, 5.034, 23.066], [6.954, 5.062, 19.205], [1.54, 6.797, 21.226], [5.415, 8.535, 23.064], [10.342, 10.291, 24.879], [5.524, 10.15, 19.489], [7.9, 10.289, 24.829], [7.942, 8.539, 22.872], [5.417, 1.537, 23.061], [2.284, 8.625, 10.874], [2.651, 10.287, 24.826], [9.99, 1.567, 19.243], [1.623, 5.04, 19.345], [2.695, 1.542, 22.871], [2.1, 2.221, 18.926], [2.693, 8.541, 22.867], [3.713, 0.923, 16.24], [5.093, 10.286, 24.876], [5.09, 6.784, 24.879], [5.644, 4.124, 17.126], [5.6, 6.756, 19.53], [1.281, 10.292, 23.353], [3.06, 1.549, 20.701], [7.944, 5.038, 22.874], [10.342, 6.788, 24.88], [6.796, 8.49, 19.536], [7.899, 6.792, 24.83], [3.612, 6.085, 17.112], [6.534, 3.286, 23.354], [8.296, 1.593, 20.678], [1.284, 3.292, 23.356], [4.055, 10.222, 20.944], [6.801, 6.661, 21.231], [7.946, 1.541, 22.873], [9.292, 10.266, 20.84], [7.903, 3.289, 24.831], [3.021, 5.052, 20.793], [3.944, 8.535, 24.452], [9.194, 8.539, 24.457], [8.216, 4.991, 20.797], [6.53, 6.786, 23.355], [9.197, 5.038, 24.458], [2.65, 6.791, 24.822], [3.949, 1.535, 24.455], [4.102, 6.859, 20.982], [0.412, 3.339, 19.638], [6.532, 10.287, 23.354], [0.165, 8.541, 23.067], [0.662, 6.808, 17.288], [6.792, 3.318, 21.239], [9.359, 6.684, 20.989], [7.333, 2.274, 18.992], [9.198, 1.541, 24.458], [2.922, 8.509, 20.73], [0.167, 1.544, 23.068], [2.695, 5.036, 22.869], [1.279, 6.79, 23.351], [9.644, 8.396, 19.209], [4.108, 3.246, 21.048], [0.165, 5.04, 23.065], [0.869, 9.617, 13.576], [8.044, 3.922, 17.448], [8.372, 2.053, 16.102], [1.121, 6.196, 11.133], [6.101, 8.619, 16.295], [7.553, 9.941, 15.43], [0.106, 5.694, 15.944], [5.718, 5.771, 12.684], [9.553, 6.541, 14.582], [1.644, 8.26, 19.17], [10.254, 4.093, 16.595], [1.849, 10.356, 17.852], [2.644, 8.161, 17.152], [10.055, 0.199, 14.356], [0.51, 8.041, 12.724], [4.464, 5.026, 19.368], [4.116, 6.212, 14.751], [2.546, 10.077, 12.971], [6.772, 0.056, 21.068], [9.578, 4.873, 19.109], [6.991, 7.519, 14.933], [2.35, 1.504, 17.059], [4.658, 1.514, 19.233], [4.247, 4.718, 16.131], [6.043, 7.28, 17.416], [4.451, 8.773, 15.787], [8.944, 0.432, 15.844], [6.171, 9.967, 17.494], [1.481, 5.475, 14.997]]}, "structure_after_r2SCAN": {"cell_angstrom": [10.5, 10.5, 30.0], "elements": "O O O O O Si Si Si Si O Si Si O O O O O O O O Si Si O O Si Si O O O O Si O O Si Si O O Si O O Si Si Si Si O Si O O O O O O Si Si O O O Si O O O O O Si O O O O O Si O O Hf O Hf Hf Hf Hf O O O O O O O O O O O Hf O O O O O O O O O O O O O O Hf Hf Hf O O O O O Hf Hf Hf O O O O O Hf Hf Hf Hf Hf Hf O Hf O Hf Hf O O O O O Hf Hf O O Hf O O O Mo Dy O O Mo O Mo O O O O O Dy O O O O O O O O Mo O Mo O O Mo O O", "tags": "01101001111001001110010101100011110000111111101110000111000000000011100122111121112121122122212112121221121221212121121212212222112211112122211211111111111111111111111111111", "positions_angstrom": [[1.5, 6.109, 8.451], [9.321, 0.619, 9.61], [0.195, 2.349, 11.217], [9.453, 1.032, 5.124], [8.472, 6.061, 16.451], [4.208, 8.184, 6.129], [9.647, 2.476, 5.919], [8.113, 6.369, 14.909], [3.508, 9.162, 11.801], [4.49, 10.15, 11.033], [8.808, 4.198, 8.991], [3.072, 6.487, 8.318], [7.533, 4.379, 7.82], [8.01, 3.401, 10.144], [8.498, 3.562, 5.506], [2.8, 2.696, 7.443], [1.931, 1.621, 9.524], [10.404, 3.613, 9.015], [3.53, 6.304, 9.875], [9.347, 2.106, 7.482], [7.524, 4.675, 6.234], [6.285, 4.439, 13.378], [7.769, 8.031, 7.563], [1.116, 1.833, 15.806], [6.704, 9.218, 7.593], [10.495, 6.706, 8.772], [3.133, 3.65, 16.417], [3.265, 4.152, 5.359], [8.193, 6.123, 5.85], [9.105, 8.671, 5.323], [1.045, 2.937, 9.977], [9.727, 10.442, 17.102], [10.607, 10.328, 11.814], [7.283, 2.369, 11.176], [9.963, 10.041, 5.636], [0.976, 9.902, 5.116], [5.645, 8.907, 6.408], [2.952, 1.328, 8.308], [6.298, 1.372, 10.337], [1.399, 9.023, 15.052], [4.425, 6.401, 13.039], [0.964, 7.8, 11.108], [9.774, 1.016, 11.136], [2.596, 5.444, 10.921], [7.58, 4.965, 14.236], [2.338, 2.895, 5.887], [8.385, 1.4, 11.881], [2.204, 3.977, 10.406], [5.14, 3.974, 14.421], [3.351, 7.867, 7.482], [0.69, 3.065, 5.754], [9.98, 10.101, 7.258], [4.397, 5.188, 5.997], [5.372, 0.165, 9.779], [6.019, 9.337, 9.085], [3.32, 5.441, 12.339], [5.934, 4.643, 5.794], [2.359, 10.478, 5.731], [3.961, 5.355, 7.565], [3.424, 9.337, 5.309], [2.252, 0.192, 7.363], [2.692, 1.472, 5.136], [4.458, 0.77, 8.572], [8.807, 7.499, 6.456], [10.143, 7.243, 7.319], [4.354, 6.725, 5.382], [10.497, 7.963, 9.834], [9.272, 5.742, 9.244], [6.59, 3.229, 12.342], [9.003, 0.622, 8.039], [7.481, 0.161, 7.61], [4.252, 7.952, 12.54], [4.053, 5.223, 24.246], [5.203, 3.472, 24.67], [8.387, 8.661, 20.574], [5.685, 3.507, 19.382], [0.391, 6.852, 19.312], [0.326, 10.289, 19.094], [10.452, 3.482, 24.674], [1.638, 10.536, 20.733], [4.319, 8.692, 18.796], [9.506, 3.478, 20.877], [2.76, 3.48, 24.621], [1.697, 3.404, 21.034], [5.523, 5.223, 22.856], [7.049, 5.233, 19.008], [1.646, 6.98, 21.015], [5.522, 8.725, 22.854], [10.449, 10.481, 24.669], [5.62, 10.334, 19.279], [8.007, 10.479, 24.62], [8.049, 8.729, 22.662], [5.524, 1.726, 22.852], [2.335, 8.618, 10.819], [2.758, 10.476, 24.617], [10.084, 1.747, 19.046], [1.716, 5.226, 19.142], [2.802, 1.732, 22.662], [2.197, 2.387, 18.728], [2.8, 8.73, 22.657], [3.789, 1.087, 15.991], [5.2, 10.475, 24.667], [5.197, 6.973, 24.669], [5.772, 4.309, 16.954], [5.695, 6.927, 19.321], [1.388, 10.481, 23.144], [3.163, 1.728, 20.498], [8.051, 5.227, 22.665], [10.448, 6.978, 24.67], [6.869, 8.669, 19.34], [8.006, 6.982, 24.62], [3.711, 6.262, 16.96], [6.641, 3.476, 23.145], [8.41, 1.777, 20.479], [1.391, 3.482, 23.146], [4.168, 10.401, 20.739], [6.909, 6.844, 21.016], [8.052, 1.731, 22.664], [9.403, 10.44, 20.642], [8.01, 3.479, 24.621], [3.112, 5.23, 20.585], [4.05, 8.724, 24.243], [9.301, 8.728, 24.248], [8.317, 5.182, 20.598], [6.637, 6.975, 23.145], [9.304, 5.228, 24.249], [2.756, 6.98, 24.613], [4.056, 1.725, 24.245], [4.203, 7.046, 20.763], [0.507, 3.522, 19.426], [6.639, 10.477, 23.144], [0.272, 8.73, 22.858], [0.772, 6.975, 17.086], [6.902, 3.505, 21.036], [9.462, 6.879, 20.794], [7.434, 2.446, 18.802], [9.304, 1.73, 24.249], [3.022, 8.695, 20.52], [0.274, 1.734, 22.858], [2.802, 5.225, 22.66], [1.386, 6.979, 23.141], [9.721, 8.577, 18.997], [4.213, 3.418, 20.852], [0.272, 5.229, 22.856], [0.958, 9.682, 13.498], [8.155, 4.093, 17.281], [8.474, 2.222, 15.925], [1.184, 6.207, 11.159], [6.218, 8.766, 16.092], [7.673, 10.1, 15.222], [0.235, 5.799, 15.791], [5.838, 5.771, 12.54], [9.67, 6.558, 14.389], [1.72, 8.448, 18.977], [10.386, 4.234, 16.539], [1.956, 10.531, 17.659], [2.747, 8.345, 16.983], [10.196, 0.362, 14.21], [0.571, 8.09, 12.694], [4.557, 5.194, 19.175], [4.298, 6.333, 14.632], [2.65, 10.076, 12.915], [6.881, 0.244, 20.853], [9.658, 5.066, 18.928], [7.141, 7.651, 14.749], [2.453, 1.674, 16.855], [4.749, 1.694, 19.012], [4.338, 4.867, 16.011], [6.168, 7.439, 17.223], [4.566, 8.908, 15.595], [9.044, 0.606, 15.659], [6.291, 10.116, 17.286], [1.632, 5.551, 14.88]]}, "notes_on_the_results": {"known_limit": "Where our DFT code holds a lanthanide's 4f shell in the core, it uses pslibrary's PAW files with an added f projector. That projector was set by agreement with VASP, so a repeat in VASP isn't wholly independent. "}, "run_times": ["melt and quench of 2 cells with the learned potential PET-MAD, 64 runs (173 atoms): 3,286 to 8,444 s each on 4 vCPUs (AMD EPYC, Intel Xeon).", "r²SCAN relaxation in our DFT code, 126 runs (173 atoms): 131 to 970 s each on 16 vCPUs (AMD EPYC, Intel Xeon).", "HSE06 single point in our DFT code, 4 runs (173 atoms): 811 to 1,374 s each on 16 vCPUs (AMD EPYC, Intel Xeon)."]}